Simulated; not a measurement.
{"formula": "MnPd3Al4", "space_group": "P4/mmm", "property": "relaxed structure and formation energy", "method": {"name": "r²SCAN", "program": "dft", "known_error": "On magnetic metals in our tests, it missed measured formation enthalpies by 0.08 eV per atom and volumes by 2% on average. Its competing phases and elements may have used any of our builds. Put on one zero, their energies agreed within 0.13 meV per atom in nine of ten, but about one magnetic run in fifty ended in another state."}, "notes": ["A learned potential took the relaxation's first steps, and DFT finished it. No distortion of lower symmetry was looked for, except any that an order of spins or orbitals brings, so the crystal may be unstable against one.", "The hull is built from a list of measured and predicted phases of these elements, in the same method. Most of those were relaxed by a learned potential and then loosely by DFT, which in a few left the potential's cell as it was.", "In our tests the cohesive energies of 22 transition metals missed by 0.4 eV per atom on average, and a compound carries its elements' errors in proportion.", "The states at the Fermi level are averaged over about 0.1 eV.", "A label such as Pd1 counts that element's sites, in the structure's order.", "The formation energy is relative to antiferromagnetic δ-Mn (lower in r²SCAN than its usual form), fcc Pd (ferromagnetic in r²SCAN, unlike the real metal; the moments lower that metal by about 10 meV per Pd atom) and fcc Al.", "Our list of phases has no other structure of this formula, so none was compared.", "r²SCAN can give a metal moments that are too large, or that the real one lacks, and can choose the wrong order."], "structure": {"cell": {"a": 2.99, "c": 12.682}, "sites": [["Mn", "1a", 0, 0, 0], ["Pd", "1b", 0, 0, 0.5], ["Pd", "2g", 0, 0, 0.2519], ["Al", "2h", 0.5, 0.5, 0.127], ["Al", "2h", 0.5, 0.5, 0.3764]], "relaxed_in": "r²SCAN", "before_relaxation": {"source": "a calculated one from the Alexandria database", "space_group": "P4/mmm", "cell": {"a": 2.959, "c": 12.96}, "sites": [["Mn", "1a", 0, 0, 0], ["Pd", "1b", 0, 0, 0.5], ["Pd", "2g", 0, 0, 0.2477], ["Al", "2h", 0.5, 0.5, 0.1203], ["Al", "2h", 0.5, 0.5, 0.3741]]}}, "values": {"formation_energy_eV_per_atom": -0.735, "energy_above_hull_meV_per_atom": 41, "cohesive_energy_eV_per_atom": 4.47, "band_gap_eV": 0.0, "states_at_fermi_level_per_eV_per_atom": 0.34, "unenhanced_sommerfeld_coefficient_mJ_per_K2_per_mol_of_atoms": 0.79, "density_g_per_cm3": 7.06, "volume_Å3_per_atom": 14.18, "magnetic_order": "antiferromagnetic", "kind_of_order_is_decided_in_this_method": true, "net_moment_μB_per_formula_unit": 0.0, "dimensions_of_bonding": 3, "is_polar": false, "nearest_neighbours_Å": {"Pd–Al": 2.63, "Mn–Al": 2.66}, "neighbours": {"Mn": "8 Al at 2.66 Å and 4 Mn at 2.99 Å", "Pd1": "8 Al at 2.63 Å and 4 Pd at 2.99 Å", "Pd2": "8 Al at 2.64 Å and 4 Pd at 2.99 Å", "Al1": "4 Pd at 2.64 Å, 4 Mn at 2.66 Å and 4 Al at 2.99 Å", "Al2": "8 Pd (4 at 2.63 and 4 at 2.64 Å) and 4 Al at 2.99 Å"}, "shortest_distances_of_other_pairs_Å": {"Mn–Pd": 3.19}, "lowest_mixture_of_other_formulas": [{"formula": "PdAl", "space_group": "P2_13", "share_of_atoms": 0.75, "formation_energy_eV_per_atom": -0.926, "structure_is_from": "the Materials Project"}, {"formula": "MnAl", "space_group": "P4/mmm", "share_of_atoms": 0.25, "formation_energy_eV_per_atom": -0.324, "structure_is_from": "the Materials Project"}], "energy_above_that_mixture_meV_per_atom": 41}, "run_times": {"relaxation_and_ground_state": ["The learned potential PET-OMat, first guess at the structure, which DFT may not use (8 atoms): 11 s on 4 vCPUs (AMD EPYC).", "r²SCAN single point, 11 runs (spin-polarised): from 9 s (8 atoms, 98 k-points) to 21 s (8 atoms, 784 k-points) on 4 vCPUs (AMD EPYC), summing to 2.9 min.", "r²SCAN single point, 5 runs (spin-polarised): from 9 s (16 atoms, 200 k-points, light settings) to 36 s (32 atoms, 128 k-points, light settings) on 16 vCPUs (AMD EPYC), summing to 91 s.", "r²SCAN relaxation, 2 runs (8 atoms, spin-polarised): 11 s (324 k-points, 6 steps) and 11 s (864 k-points, 4 steps) on 16 vCPUs (AMD EPYC).", "r²SCAN single point (16 atoms, 392 k-points, spin-polarised): 73 s on 16 vCPUs (AMD EPYC).", "r²SCAN single point with band energies (16 atoms, 392 k-points, bands at 126 k-points, spin-polarised): 26 s on 16 vCPUs (AMD EPYC).", "Together these used 69 vCPU-minutes."]}}